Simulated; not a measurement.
{"formula": "Au5GaBi", "space_group": "P4/mmm", "property": "plasma frequency and Fermi velocity", "method": {"name": "r²SCAN", "program": "The DFT code and BoltzTraP2 26.3.1", "known_error": "In our tests on 28 metals, its plasma frequencies missed the measured ones by 13% in the median and were mostly too high, most of all in the magnets Fe and FeSn, at 1.7 and 2.6 times the measured."}, "notes": ["BoltzTraP2 interpolated the bands from 2312 irreducible k-points. The sums over the Fermi surface are at 300 K, without spin–orbit coupling. The plasma frequency is Drude's, unscreened. All electrons are taken to have one mean free path λ, which isn't calculated. Correlations that make electrons heavier are left out."], "structure": {"cell": {"a": 4.073, "c": 8.547}, "sites": [["Au", "1a", 0, 0, 0], ["Au", "4i", 0, 0.5, 0.2395], ["Ga", "1c", 0.5, 0.5, 0], ["Bi", "1b", 0, 0, 0.5]], "relaxed_in": "r²SCAN", "starting_structure": "a calculated one from the Alexandria database"}, "values": {"plasma_frequency_eV": 6.08, "rms_fermi_velocity_1e5_m_per_s": 8.84, "resistivity_times_mean_free_path_1e-16_ohm_m2": 12.3, "lowest_plasma_frequency_eV": 5.54, "highest_plasma_frequency_eV": 6.34, "resistivity_times_mean_free_path_along_best_axis_1e-16_ohm_m2": 11.5, "resistivity_times_mean_free_path_along_worst_axis_1e-16_ohm_m2": 14.2}, "ground_state": {"method": "r²SCAN", "program": "dft", "energy_above_hull_meV_per_atom": 100, "magnetic_order": "none"}, "notes_on_the_results": {"notes": ["The plasma frequency is 6.34 eV in the ab plane and 5.54 along c, with a root mean square of 6.08. On their own k-mesh, these sums have 0.37 states per eV and atom at the Fermi level.", "The resistivity times λ is 11.5 × 10⁻¹⁶ Ω m² in the ab plane and 14.2 along c, with a harmonic mean of 12.3."]}, "run_times": {"this_property": ["r²SCAN single point with band energies, 2 runs (7 atoms, 294 k-points): 18 s (bands at 147 k-points) and 24 s (bands at 65 k-points) on 4 vCPUs (Intel Xeon).", "r²SCAN single point with band energies, 8 runs (7 atoms, 294 k-points): from 9 s (bands at 360 k-points) to 16 s (bands at 918 k-points) on 16 vCPUs, summing to 1.7 min.", "BoltzTraP2, band interpolation and Boltzmann transport, 5 runs (7 atoms, 5 bands): from 15 s (65 irreducible k-points) to 51 s (2,312 irreducible k-points) on 4 vCPUs (AMD EPYC), summing to 1.9 min.", "Together these used 37 vCPU-minutes."]}}